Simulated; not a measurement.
{"formula": "Tl3Sc2PuS6", "space_group": "C2/m", "property": "effective masses", "method": {"name": "r²SCAN without spin–orbit coupling or phonons, as the bare bands' conductivity masses, averaged over each edge's carriers at 300 K", "program": "The DFT code and BoltzTraP2 26.3.1"}, "notes": ["A carrier's mass is the harmonic mean over directions.", "The distance to the next band is the least at one k-point, among the states within 0.1 eV of the edge.", "The masses are averaged over magnetic domains.", "The moments are held in their order, which a real crystal may have lost at 300 K. Another order, even of nearly the same energy, can halve or double a heavy mass.", "Values are capped at 50 mₑ. A heavier mass is only rough, and the interpolation's noise can make it far too light.", "In reality an actinide's 5f bands are much changed by spin–orbit coupling and by correlation, which are left out, so the figures for any edge that is made of them are only a rough guide.", "The remaining notes are on the crystal's structure and ground state.", "A partly filled 5f shell has several states in r²SCAN, and a calculation can end in one that is up to 0.1 eV per atom above the lowest, with another gap and another ranking of the magnetic orders.", "r²SCAN puts the filled 5f levels of plutonium too high and the empty ones too low, so the real gap may be much wider than r²SCAN's.", "With spin–orbit coupling a gap in r²SCAN is usually too narrow, so it needn't be nearer the real one than the gap without.", "r²SCAN can choose the wrong magnetic order, or give one to a crystal that really has none."], "caution": "Some of these results are doubtful; see the notes after them.", "structure": {"cell": {"a": 6.797, "b": 11.695, "c": 7.78, "beta": 106.75}, "sites": [["Tl", "2a", 0, 0, 0], ["Tl", "4g", 0, 0.3361, 0], ["Sc", "4h", 0, 0.1664, 0.5], ["Pu", "2d", 0, 0.5, 0.5], ["S", "4i", 0.211, 0, 0.6896], ["S", "8j", 0.2403, 0.3243, 0.6933]], "relaxed_in": "r²SCAN", "starting_structure": "a calculated one from the Alexandria database"}, "values": {"electron_mass_mₑ": 22, "electron_masses_by_direction_mₑ": {"along b": 20, "at 11° from [10−1]": 20, "at 3° from [101]": 29}, "electron_density_of_states_mass_mₑ": 15, "effective_density_of_conduction_states_at_300_K_per_cm3": 1.4e+21, "distance_to_the_next_conduction_band_of_its_spin_eV": 0.0, "hole_mass_mₑ": "over 50", "hole_masses_by_direction_mₑ": {"along b": "over 50", "along c": "over 50", "normal to the bc plane": "over 50"}, "hole_density_of_states_mass_mₑ": 16, "effective_density_of_valence_states_at_300_K_per_cm3": 1.6e+21, "distance_to_the_next_valence_band_of_its_spin_eV": 0.14}, "ground_state": {"method": "r²SCAN", "program": "dft", "energy_above_hull_meV_per_atom": 11, "magnetic_order": "antiferromagnetic", "kind_of_order_is_decided_in_this_method": false}, "notes_on_the_results": {"notes": ["Holes: 97 mₑ along b, 140 along c and 240 normal to the bc plane, with a harmonic mean of 140. Their density-of-states mass, with all bands and valleys, is 16.1 mₑ. At the edge's own wavevector, the next band of its spin lies 0.23 eV lower. Among the states within 0.1 eV of the edge, that vertical distance falls to about 0.14 eV.", "HSE06 puts a band edge in another valley, so the masses may differ from these.", "The gap of these bands, 0.92 eV, is well under HSE06's, 1.76, so their edges may be other states than the real ones, or have other shapes.", "The magnetic cell is twice as large as the crystal's primitive cell. That folds the bands, so the next band can be the same one, brought from another wavevector.", "The remaining notes are on the crystal's structure and ground state.", "The ground state's moments on plutonium are the spins alone, without the orbital moments that spin–orbit coupling brings. The real moments on plutonium, and their order, may be quite different, or they may vanish.", "The magnetic order is undecided, since the lowest states are too close to rank with confidence.", "The gap depends on the order: in r²SCAN and on the same k-points, another state, with a net moment of 5.0 μB per formula unit, has a gap that is 0.12 eV narrower."], "on_the_method": {"known_error": "We have no test on magnets or on bands as narrow as its electrons' and holes', whose masses depend strongly on the functional, and whose real carriers often hop as small polarons."}}, "run_times": {"this_property": ["r²SCAN single point with band energies, 6 runs (24 atoms, 90 k-points, spin-polarised): from 28 min (bands at 320 k-points) to 45 min (bands at 281 k-points) on 16 vCPUs (Intel Xeon), summing to 3.6 h.", "BoltzTraP2, band interpolation and Boltzmann transport (24 atoms, 18 bands, 307 irreducible k-points): 9 s on 4 vCPUs (AMD EPYC).", "Together these used 57 vCPU-hours."]}}